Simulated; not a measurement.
{"formula": "Ti2Nb4C3S3", "space_group": "C2/c", "property": "Bader charges", "method": {"name": "r²SCAN, with Bader's analysis of the density", "program": "our DFT code", "known_error": "In our tests on over 100 crystals, our DFT code's and VASP's mean charges of an element differed by 0.01 e in the median, and by about 0.3 e at most, in perchlorates, where our DFT code's match a calculation with all the electrons."}, "notes": ["A Bader charge is not an oxidation state: in a salt it's usually smaller, and in an alloy it also counts how the atoms share the space.", "Our own script averages the atoms' charges, and gives any maximum of the density on a bond between two like atoms of a non-metal or metalloid to those atoms.", "Electrons between the atoms, as in an electride, count as an atom's unless the density has a maximum there."], "structure": {"cell": {"a": 9.882, "b": 5.718, "c": 11.828, "beta": 106.15}, "sites": [["Ti", "8f", 0.0521, 0.0837, 0.9039], ["Nb", "8f", 0.1151, 0.4189, 0.0948], ["Nb", "8f", 0.2174, 0.4156, 0.4052], ["C", "4c", 0.25, 0.25, 0], ["C", "8f", 0.0797, 0.2399, 0.5], ["S", "4e", 0, 0.589, 0.25], ["S", "8f", 0.164, 0.0813, 0.2497]], "relaxed_in": "r²SCAN", "starting_structure": "a calculated one from the Open Quantum Materials Database"}, "values": {"mean_charges_e": {"Ti": 1.63, "Nb": 1.57, "C": -1.92, "S": -1.26}, "mean_basin_volumes_Å3": {"Ti": 8.8, "Nb": 12.2, "C": 12.2, "S": 19.2}}, "ground_state": {"method": "r²SCAN", "program": "our DFT code", "energy_above_hull_meV_per_atom": 0, "magnetic_order": "none"}, "run_times": {"this_property": ["Our DFT code, r²SCAN single point with Bader charges (24 atoms, 288 k-points): 31 s on 16 vCPUs (AMD EPYC)."]}}